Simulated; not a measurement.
{"formula": "Cu6Fe2SnS8", "space_group": "P-4m2", "property": "magnetic ground state among collinear orders", "method": {"name": "r²SCAN", "program": "dft", "known_error": "On insulators without a U in our tests, it told rightly whether a magnet has a net moment or is an antiferromagnet in 124 of 135, missed measured ordered moments by 0.4 μB on average, and gave an order to 9 of 22 that really have none."}, "notes": ["The moments are spins alone, and a site's is that within a sphere whose radius is about 0.4 of its atom's shortest bond.", "A label such as Fe1 counts that element's sites, in the structure's order.", "The values with spin–orbit coupling rest on a further run, with no atom moved and the spins started along c. All the others leave it out."], "caution": "Some of these results are doubtful; see the notes after them.", "values": {"magnetic_order": "ferrimagnetic", "kind_of_order_is_decided_in_this_method": true, "net_moment_μB_per_formula_unit": 0.0, "site_moments_μB": {"Fe1": 2.99, "Fe2": -3.14}, "with_spin_orbit": {"sizes_of_spin_moments_μB": {"Fe": {"from": 2.98, "to": 3.14}}}, "without_it_on_the_same_k_points": {"sizes_of_spin_moments_μB": {"Fe": {"from": 2.99, "to": 3.14}}}, "list_of_orders": [{"order": "the ground state's order (spins opposed in all of the Fe1–Fe2 pairs at 2.65 Å and none of the Fe1–Fe1 pairs at 7.60 Å)", "energy_meV_per_magnetic_atom": -162}, {"order": "spins opposed in all of the Fe1–Fe2 pairs at 2.65 Å and half of the Fe1–Fe1 pairs at 7.60 Å", "energy_meV_per_magnetic_atom": -159}, {"order": "spins opposed in all of the Fe1–Fe2 pairs at 2.65 Å and all of the Fe1–Fe1 pairs at 7.60 Å", "energy_meV_per_magnetic_atom": -154}, {"order": "parallel spins", "energy_meV_per_magnetic_atom": 0}]}, "structure": {"cell": {"a": 7.556, "c": 5.341}, "sites": [["Cu", "2g", 0, 0.5, 0.5033], ["Cu", "4h", 0.2515, 0.2515, 0], ["Fe", "1a", 0, 0, 0], ["Fe", "1d", 0, 0, 0.5], ["Sn", "1c", 0.5, 0.5, 0.5], ["S", "4j", 0.2427, 0, 0.251], ["S", "4k", 0.2359, 0.5, 0.2419]], "relaxed_in": "r²SCAN", "starting_structure": "a measured one from the Crystallography Open Database"}, "ground_state": {"method": "r²SCAN", "program": "dft", "energy_above_hull_meV_per_atom": 9}, "notes_on_the_results": {"notes": ["By their coarse meshes of k-points, the list's energies can be several meV off.", "Spins are opposed in all of the Fe1–Fe2 pairs at 2.67 Å.", "This is the lowest state found from 17 collinear starts. The list's distances and energies, per Fe, are from rougher runs with fewer k-points, on the structure relaxed from parallel spins. With the two compared states relaxed and with the full k-points, this state lies 215 meV per Fe below parallel spins. The list leaves out further states, from −115 up.", "Calculated moments can open a gap as narrow as this crystal's in one that is really a metal, as r²SCAN's do in TaSe₂, though a real gap may also be wider."]}}